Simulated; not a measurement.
{"formula": "Pt2TiSn", "space_group": "Cmcm", "property": "Bader charges", "method": {"name": "r²SCAN, with Bader's analysis of the density", "program": "our DFT code", "known_error": "In our tests on over 100 crystals, our DFT code's and VASP's mean charges of an element differed by 0.01 e in the median, and by about 0.3 e at most, in perchlorates, where our DFT code's match a calculation with all the electrons."}, "notes": ["A Bader charge is not an oxidation state: in a salt it's usually smaller, and in an alloy it also counts how the atoms share the space.", "Our own script averages the atoms' charges, and gives any maximum of the density on a bond between two like atoms of a non-metal or metalloid to those atoms.", "Electrons between the atoms, as in an electride, count as an atom's unless the density has a maximum there.", "The values leave out spin–orbit coupling."], "values": {"mean_charges_e": {"Pt": -1.18, "Ti": 1.64, "Sn": 0.72}, "mean_basin_volumes_Å3": {"Pt": 21.3, "Ti": 9.4, "Sn": 18.0}}, "structure": {"cell": {"a": 3.201, "b": 12.894, "c": 6.794}, "sites": [["Pt", "8f", 0, 0.1047, 0.0389], ["Ti", "4c", 0, 0.4745, 0.25], ["Sn", "4c", 0, 0.7452, 0.25]], "relaxed_in": "r²SCAN", "starting_structure": "a calculated one from the Alexandria database"}, "ground_state": {"method": "r²SCAN", "program": "our DFT code", "energy_above_hull_meV_per_atom": 109, "magnetic_order": "none"}, "run_times": {"this_property": ["Our DFT code, r²SCAN single point with Bader charges (8 atoms, 600 k-points): 58 s on 4 vCPUs (Intel Xeon)."]}}